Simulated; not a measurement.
{"formula": "RbUS4", "space_group": "C2/c", "property": "refractive index and optical absorption", "method": {"name": "r²SCAN+rVV10 by independent particles, moved to HSE06's gap, without excitons, local fields, phonons or spin–orbit coupling", "program": "dft", "known_error": "We have no test on magnets, and in our tests on 54 other crystals with direct gaps over 1.2 eV, it missed the refractive index measured below the gap by 3% on average."}, "notes": ["Spin–orbit coupling, which is left out, splits a partly filled f shell, and may change the gap and this spectrum markedly.", "The onsets share the error of HSE06's gap. We have no test on such magnets, and in our tests on four magnetic dioxides of actinides HSE06 missed the measured gap by 0.3 eV on average.", "Coordinates of k are in the reciprocal axes of the conventional cell.", "The remaining notes are on the crystal's structure and ground state.", "A partly filled 5f shell has several states in r²SCAN, and a calculation can end in one that is up to 0.1 eV per atom above the lowest, with another gap and another ranking of the magnetic orders.", "The ground state's moments on uranium are the spins alone, without the orbital moments that spin–orbit coupling brings. The real moments on uranium, and their order, may be quite different, or they may vanish.", "r²SCAN puts the filled 5f levels of uranium too high and the empty ones too low, so the real gap may be much wider than r²SCAN's.", "With spin–orbit coupling a gap in r²SCAN+rVV10 is usually too narrow, so it needn't be nearer the real one than the gap without.", "r²SCAN+rVV10 can choose the wrong magnetic order, or give one to a crystal that really has none."], "caution": "The crystal's structure or ground state is in some doubt; see the notes after the results.", "structure": {"cell": {"a": 9.692, "b": 10.573, "c": 7.105, "beta": 106.2}, "sites": [["Rb", "4e", 0, 0.1436, 0.25], ["U", "4e", 0, 0.5848, 0.25], ["S", "8f", 0.1043, 0.185, 0.8421], ["S", "8f", 0.1498, 0.4212, 0.4947]], "relaxed_in": "r²SCAN+rVV10", "starting_structure": "a calculated one from the Alexandria database"}, "values": {"refractive_index_at_long_wavelengths": 2.38, "electronic_permittivity": 5.64, "refractive_index_at_589_nm": 2.65, "refractive_index_at_589_nm_by_polarisation": {"at 4° from a": 2.45, "along b": 2.61, "nearly perpendicular to the ab plane": 2.87}, "birefringence_at_long_wavelengths": 0.194, "birefringence_at_589_nm": 0.421, "abbe_number": null, "onset_of_direct_absorption_at_1_per_μm_eV": 1.85, "onset_above_band_gap_eV": 0.08, "onset_of_direct_absorption_at_10_per_μm_eV": 2.2, "direct_absorption_at_589_nm_per_μm": 4.7, "efficiency_of_an_ideal_solar_cell_0.5_μm_thick_by_direct_absorption_percent": 24.8}, "ground_state": {"method": "r²SCAN+rVV10", "program": "dft", "energy_above_hull_meV_per_atom": 101, "magnetic_order": "antiferromagnetic"}, "notes_on_the_results": {"notes": ["Every transition is moved up by 0.73 eV, which makes the least direct gap 1.85 eV, as in HSE06. The band gap in HSE06 is 1.77 eV, and without phonons nothing is absorbed between the two.", "The transition across r²SCAN+rVV10's least direct gap, at a point near k = (0.21, 0.08, −0.23), is weak: its Kane energy 2|p|²/m is 0.01 eV, as a mean over polarisations. No transition at that point up to 3.0 eV higher has a mean Kane energy of 1 eV.", "Up to 9 eV, the mean ε₂, smoothed by 0.1 eV, has peaks of 2.8 at 2.3 eV, 4.6 at 3.3 eV, 4.2 at 5.4 eV and 4.4 at 6.4 eV.", "Light of 589 nm lies above the direct gap, so the index there is the real part of a complex one, which we haven't tested and which can change fast with the wavelength. The mean index doesn't rise from 656 nm to 486, where it is 2.90 and 2.63, so it has no Abbe number.", "Sunlight (AM1.5G) offers 20.4 mA/cm² above the band gap of 1.77 eV, of which a film 500 nm thick on a mirror, with no reflection at its front, absorbs 18.3 by direct transitions. With only the radiative loss of a perfect absorber with that gap, a film's efficiency would be 24.8%.", "In a magnet one shift for all transitions is crude, and those within an ion's own shell, which colour many such crystals, are missing. Local fields, which are strong in a molecule or a molecular ion, would lower the index most along its bonds, and can halve the birefringence. With uranium, spin–orbit coupling could lower the edge by anything from almost nothing to about 1.2 eV, and no value from this spectrum is corrected for that. If p, d or f levels of uranium form a band edge, spin–orbit coupling mixes them, which can brighten a weak or forbidden transition, though not one that parity forbids. r²SCAN+rVV10 misplaces the f levels of uranium, so the transitions from or to them are unreliable.", "The remaining notes are on the crystal's structure and ground state.", "The crystal's relaxation moved far from the starting structure."]}, "run_times": {"this_property": ["HSE06 single point with band energies, 2 runs (12 atoms, 3×3×3 k-mesh, bands at 8 k-points, spin-polarised): 3.6 to 5.5 min each on 16 vCPUs (AMD EPYC).", "PBEsol+U single point, 2 runs (12 atoms, 8 k-points, spin-polarised): 9 to 14 s each on 4 vCPUs (AMD EPYC).", "PBEsol+U search for the lowest filling of the orbitals (12 atoms, 8 k-points, spin-polarised, light settings): 19 s on 4 vCPUs (AMD EPYC).", "r²SCAN+rVV10 single point with independent-particle optics, 2 runs (12 atoms, 128 k-points, spin-polarised): 59 s (1 k-point for the optics, 44 empty bands) and 11 min (86 empty bands, k·p interpolation between the k-points) on 16 vCPUs.", "Together these used 5.6 vCPU-hours."]}}